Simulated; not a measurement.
{"formula": "GeIrSe", "space_group": "P2_1", "property": "point defect", "of": {"defect": "Ir vacancy", "site": ["Ir", "2a", 0.2771, 0.64, 0.0442]}, "method": {"name": "HSE06 supercell at one k-point, with the atoms held where r²SCAN left them after a search in PBEsol, and corrected for its size", "program": "VASP 6.6.1, with our DFT code for the band gap and the permittivities, and pydefect 0.10.1 for the correction"}, "notes": ["The remaining notes are on the crystal's structure and ground state.", "With spin–orbit coupling a gap in r²SCAN is usually too narrow, so it needn't be nearer the real one than the gap without."], "caution": "Some of these results are doubtful; see the notes after them.", "values": {"host_band_gap_eV": 1.35, "stable_charges": [1, -1], "further_charges_may_be_stable": true, "transition_levels": [{"charges": "+1/-1", "above_valence_band_eV": 0.79, "below_conduction_band_eV": 0.56}]}, "structure": {"cell": {"a": 6.167, "b": 6.13, "c": 6.267, "beta": 113.92}, "sites": [["Ge", "2a", 0.1481, 0, 0.1285], ["Ge", "2a", 0.345, 0.494, 0.4279], ["Ir", "2a", 0.2708, 0.139, 0.5432], ["Ir", "2a", 0.2771, 0.64, 0.0442], ["Se", "2a", 0.1539, 0.7529, 0.6243], ["Se", "2a", 0.3368, 0.2591, 0.9382]], "relaxed_in": "r²SCAN", "starting_structure": "a calculated one from the Alexandria database"}, "ground_state": {"method": "r²SCAN", "program": "our DFT code", "energy_above_hull_meV_per_atom": 43, "magnetic_order": "none"}, "notes_on_the_results": {"notes": ["Charges from +3 to −3 were calculated, in a supercell of 72 atoms whose images lie 11.5 Å apart. There, at one mean-value k-point, away from Γ, VASP relaxed 20 defect structures with PBEsol, and then, with r²SCAN, the best at each charge that the defect held. A relaxation stops, often at its first step in the second functional, once it is predicted to gain under 4 meV more in the first or 8 meV in the second, and that gain is counted. One that runs out of steps may have up to 50 meV left. The size correction (after Kumagai and Oba) uses a static permittivity of 24 to 25 by axis. Of two sites it is on the one that is lowest at a charge of +1, by 0.02 eV in PBEsol. Its other charges were started only there, and on another site its levels may differ.", "VASP then ran HSE06 on seven of the defect's structures and on the perfect cell, with the atoms held. Those are the states that were stable in r²SCAN or might become so, and the hybrid hasn't tested any other charge. The valence-band top is the perfect cell's highest level, moved by r²SCAN's step from its k-point to the true top, and the gap of 1.4 eV is HSE06's by our DFT code. These values leave out spin–orbit coupling, which narrows the ground state's gap by 0.14 eV.", "A carrier is widely spread in the hybrid. In so small a cell its exchange with itself and the size correction then make its level too deep, so that isn't settled.", "A charge of +2, +3 or −2 isn't counted, since its last carriers may belong to the host, and stay near the defect only in so small a cell. But it may be a real state of the defect.", "As the Fermi level rises through the gap, the defect's charge seems to go from +3 to +2, then +1, then −1, then −2. (+3/+2) isn't settled, and came out 0.03 eV above the valence-band top and 1.32 eV below the conduction-band bottom. (+2/+1) isn't settled, and came out 0.42 eV above the valence-band top and 0.94 eV below the conduction-band bottom. (+1/−1) lies 0.79 eV above the valence-band top and 0.56 eV below the conduction-band bottom. It takes more than one electron at once (negative U), and there the charge 0 lies 0.10 eV higher. (−1/−2) isn't settled, and came out 1.35 eV above the valence-band top and 0.01 eV below the conduction-band bottom.", "Counting from the valence-band top, the study from r²SCAN's energies, in the same gap, has (+2/+1) at 0.16 eV; (+1/−1) at 0.70 eV. Not all of that study's levels are settled.", "At a charge of +1, its 3 nearest Ge (at first 2.44 to 2.55 Å away) move by 0.1 to 0.5 Å outwards, its 3 nearest Se (at first 2.45 to 2.52 Å away) move about 0.1 Å inwards, and its nearest Ir (at first 2.93 Å away) moves about 0.05 Å outwards. At a charge of +2, with one unpaired electron and 35% of the atoms' spin on one Se, its 3 nearest Ge (at first 2.44 to 2.55 Å away) move by 0.2 to 0.5 Å outwards, its 3 nearest Se (at first 2.45 to 2.52 Å away) move about 0.05 Å inwards, and its nearest Ir (at first 2.93 Å away) moves about 0.05 Å outwards. At a charge of −1, its 3 nearest Ge (at first 2.44 to 2.55 Å away) move about 0.05 Å outwards, its 3 nearest Se (at first 2.45 to 2.52 Å away) move about 0.1 Å inwards, and its nearest Ir (at first 2.93 Å away) moves about 0.1 Å outwards. At a charge of +3, its 3 nearest Ge (at first 2.44 to 2.55 Å away) move by 0.2 to 0.5 Å outwards, its 3 nearest Se (at first 2.45 to 2.52 Å away) move about 0.05 Å inwards, and its nearest Ir (at first 2.93 Å away) moves about 0.05 Å outwards. At a charge of −2, with one unpaired electron and 58% of the atoms' spin on two Ge and five Ir, its 3 nearest Ge (at first 2.44 to 2.55 Å away) move by under 0.05 Å on average, its 3 nearest Se (at first 2.45 to 2.52 Å away) move about 0.1 Å inwards, and its nearest Ir (at first 2.93 Å away) moves about 0.05 Å outwards.", "At a charge of +3 and −2 a carrier has a wide orbital, which in so small a cell gains up to 0.10 eV too much by exchange with itself, so it may be bound that much less.", "This method has missed carriers that trap themselves on low-spin Co in its oxides, so it may miss one on Ir here, and a level near a band edge may in truth be deeper. That near the valence-band top, and at so high a charge, (+3/+2) may not lie in the gap at all, given the error of the correction for the cell's size. That near the conduction-band bottom, and at so high a charge, (−1/−2) may not lie in the gap at all, given the error of the correction for the cell's size.", "The study in r²SCAN has these doubts, which the hybrid hasn't tested. A separate search, for the crystal's doping limits, found this defect lower, with a formation energy at the valence-band top of 3.63 eV at a charge of −1, 4.97 eV at −2 and 6.42 eV at −3, though perhaps on another site. So a stable charge or a level may be missing or wrong here.", "The remaining notes are on the crystal's structure and ground state.", "The crystal lies 43 meV per atom above another structure of this formula, one built by analogy with a form of IrGeAs, in space group P2_1/c.", "At its size, the gap in r²SCAN is typically 20 to 40% too narrow, by our tests, and can be under half the real one."], "on_the_method": {"known_error": "This sort of defect wasn't checked systematically, but donors' levels deeper than 0.1 eV were 0.3 eV from measured ones on average, and anion vacancies' 0.5 eV."}}, "run_times": {"this_property": ["Our DFT code, r²SCAN single point (12 atoms, 48 k-points): 11 s on 4 vCPUs (AMD EPYC).", "Our DFT code, HSE06 single point with band energies (12 atoms, 72 k-points, bands at 7 k-points): 3.8 min on 16 vCPUs (AMD EPYC).", "Our DFT code, r²SCAN single point with band energies (12 atoms, 96 k-points, bands at 4 k-points): 20 s on 4 vCPUs (AMD EPYC).", "Our DFT code, r²SCAN DFPT Γ-point phonons, permittivity and Born charges with their ground state (12 atoms, 5×5×5 k-mesh, further k-points of its own for the field's response): 2.1 min on 16 vCPUs (AMD EPYC).", "pydefect, finite-size charge corrections, 31 runs: 2 to 4 s each on 4 vCPUs, summing to 90 s.", "Its runs, timed or not, include those on the perfect crystal, and the semilocal search for the defect's structures."]}}